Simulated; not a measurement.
{"formula": "Ca2Pt3O8", "space_group": "R-3m", "property": "point defect", "of": {"defect": "interstitial H"}, "method": {"name": "DD-RSH-CAM supercell at one k-point, with the atoms held where r²SCAN left them after a search in PBEsol, and corrected for its size", "program": "VASP 6.6.1, with our DFT code for the band gap and the permittivities, and pydefect 0.10.1 for the correction", "known_error": "This sort of defect wasn't checked systematically, but donors' levels deeper than 0.1 eV were 0.4 eV from measured ones on average, and anion vacancies' 0.2 eV."}, "notes": ["Charges from +1 to −1 were calculated, in a supercell of 78 atoms whose images lie 10.8 Å apart. There, at one mean-value k-point, away from Γ, VASP relaxed 14 defect structures with PBEsol, and then, with r²SCAN, the best at each charge that the defect held. A relaxation stops, often at its first step in the second functional, once it is predicted to gain under 4 meV more in the first or 8 meV in the second, and that gain is counted. One that runs out of steps may have up to 50 meV left. The size correction (after Kumagai and Oba) uses a static permittivity of 7.4 to 9.5 by axis.", "Only its likeliest places were calculated, so a lower one may have been missed. Only the nearest neighbours are listed, so longer bonds may be left out.", "The remaining notes are on the crystal's structure and ground state.", "In our tests on compounds of Rh, Ir, Pd, Pt or Au with oxygen or a halogen, the gap in r²SCAN was typically 30 to 50% narrower than HSE06's, which may itself be too wide."], "caution": "The crystal's structure or ground state is in some doubt; see the notes after the results.", "values": {"host_band_gap_eV": 4.17, "stable_charges": [1, -1], "transition_levels": [{"charges": "+1/-1", "above_valence_band_eV": 2.46, "below_conduction_band_eV": 1.71}]}, "structure": {"cell": {"a": 6.223, "c": 15.366}, "sites": [["Ca", "6c", 0, 0, 0.3548], ["Pt", "9d", 0.5, 0, 0.5], ["O", "6c", 0, 0, 0.1045], ["O", "18h", 0.149, 0.851, 0.2377]], "relaxed_in": "r²SCAN", "starting_structure": "a measured one from the Crystallography Open Database"}, "ground_state": {"method": "r²SCAN", "program": "our DFT code", "energy_above_hull_meV_per_atom": 0, "magnetic_order": "none"}, "notes_on_the_results": {"notes": ["VASP then ran DD-RSH-CAM on three of the defect's structures and on the perfect cell, with the atoms held. Those are the states that were stable in r²SCAN or might become so, and the hybrid hasn't tested any other charge. The valence-band top is the perfect cell's highest level, moved by r²SCAN's step from its k-point to the true top, and the gap of 4.2 eV is DD-RSH-CAM's by our DFT code. These values leave out spin–orbit coupling, which widens the ground state's gap by 0.06 eV. DD-RSH-CAM's share of exact exchange falls from 100% at short range to 19% at long range, which is the inverse of the crystal's electronic permittivity, and is half way between at 0.3 Å. Where a band edge is made of d levels whose shell isn't full, DD-RSH-CAM's gap can be far too wide: by 1 to 3 eV in the monoxides from MnO to NiO (Liu et al., 2020, J. Phys.: Condens. Matter 32, 015502). In our tests it is 0.7 eV too wide in TiO₂, whose shell is empty, and in LiCoO₂, whose cobalt has no moment, it is 6.5 eV where HSE06 gives 4.2.", "As the Fermi level rises through the gap, the defect's charge goes from +1 to −1. (+1/−1) lies 2.46 eV above the valence-band top and 1.71 eV below the conduction-band bottom. It takes more than one electron at once (negative U), and there the charge 0 lies 0.62 eV higher.", "Counting from the valence-band top, the study from r²SCAN's energies, in HSE06's gap of 2.9 eV, has (+1/−1) at 1.55 eV. That puts (+1/−1) 1.37 eV below HSE06's conduction-band bottom.", "At a charge of +1, it has 1 O at 1.00 Å. At a charge of −1, it has 1 O at 1.09 Å, and 2 O atoms have moved 0.6 to 0.7 Å away from it.", "The remaining notes are on the crystal's structure and ground state.", "Learned potentials relaxed some other structures of this formula and put them higher, and DFT didn't calculate them, so one may still be lower."]}, "run_times": {"this_property": ["Our DFT code, r²SCAN DFPT permittivity and Born charges with their ground state (13 atoms, 108 k-points, further k-points of its own for the field's response): 18 s on 16 vCPUs (AMD EPYC).", "Our DFT code, RPA@r²SCAN dielectric matrix at one q-point with its ground state (13 atoms, 4 k-points, 717 empty bands, 150 eV screening cutoff): 12 s on 16 vCPUs (AMD EPYC).", "Our DFT code, DD-RSH-CAM single point (13 atoms, 108 k-points): 56 s on 16 vCPUs (AMD EPYC).", "Our DFT code, DD-RSH-CAM's screened stand-in single point with band energies (13 atoms, 108 k-points, bands at 2 k-points): 75 s on 16 vCPUs (AMD EPYC).", "Our DFT code, r²SCAN single point (13 atoms, 4×4×4 k-mesh): 6 s on 4 vCPUs (AMD EPYC).", "Our DFT code, HSE06 single point with band energies (13 atoms, 108 k-points, bands at 2 k-points): 61 s on 16 vCPUs (AMD EPYC).", "Our DFT code, r²SCAN single point with band energies (13 atoms, 5×5×5 k-mesh, bands at 4 k-points): 7 s on 4 vCPUs (AMD EPYC).", "Our DFT code, r²SCAN DFPT Γ-point phonons, permittivity and Born charges with their ground state (13 atoms, 108 k-points, further k-points of its own for the field's response): 32 s on 16 vCPUs (AMD EPYC).", "pydefect, finite-size charge corrections, 16 runs: 2 to 3 s each on 4 vCPUs (AMD EPYC), summing to 37 s.", "Its runs, timed or not, include those on the perfect crystal, and the semilocal search for the defect's structures."]}}